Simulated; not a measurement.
{"formula": "MnIrPtGa", "space_group": "I-4m2", "property": "electric field gradients and quadrupole couplings", "method": {"name": "r²SCAN", "program": "dft", "known_error": "These runs use the DFT code's usual PAW data, as the ground state did."}, "notes": ["The gradients are for atoms at rest. Vzz is the tensor's principal value of largest size. A coupling is the size of eQVzz/h, for the isotope's tabulated quadrupole moment Q (Stone, IAEA, INDC(NDS)-0833, 2021).", "Spin–orbit coupling is left out, which can move the gradients at and beside Ir and Pt. In our tests it moved some heavy elements' by next to nothing, and Bi's in Bi₂Se₃ by over half.", "We haven't compared a gradient at Pt with measurement, so the known error doesn't cover it.", "The gradients are those of the magnetic state, whose order, uneven filling of the orbitals or slight distortion can give a site a gradient or an asymmetry that the structure's symmetry forbids. Where it makes a site's atoms differ, the largest is given. An NQR line leaves out the hyperfine field of that order, which would split it.", "The remaining notes are on the crystal's structure and ground state.", "r²SCAN can give a metal moments that are too large, or that the real one lacks, and can choose the wrong order."], "caution": "Some of these results are doubtful; see the notes after them.", "values": {"sites": {"Mn": {"Vzz_1e21_V_per_m2": -2.16, "asymmetry": 0.0, "isotope": "55Mn", "quadrupole_coupling_size_MHz": 17.2, "highest_NQR_line_MHz": 5.17}, "Ir": {"Vzz_1e21_V_per_m2": 15.0, "asymmetry": 0.0, "Vzz_axis": "along c", "isotope": "191Ir", "quadrupole_coupling_size_MHz": 295, "highest_NQR_line_MHz": 148}, "Pt": {"Vzz_1e21_V_per_m2": 18.1, "asymmetry": 0.0}, "Ga": {"Vzz_1e21_V_per_m2": -0.48, "asymmetry": 0.0, "isotope": "69Ga", "quadrupole_coupling_size_MHz": 1.98, "highest_NQR_line_MHz": 0.99}}}, "structure": {"cell": {"a": 4.043, "c": 6.967}, "sites": [["Mn", "2a", 0, 0, 0], ["Ir", "2c", 0, 0.5, 0.25], ["Pt", "2d", 0, 0.5, 0.75], ["Ga", "2b", 0, 0, 0.5]], "relaxed_in": "r²SCAN", "starting_structure": "a calculated one from the Alexandria database"}, "ground_state": {"method": "r²SCAN", "program": "dft", "energy_above_hull_meV_per_atom": 9, "magnetic_order": "antiferromagnetic"}, "notes_on_the_results": {"notes": ["By Löwdin's projections in the DFT code, Ir's d orbitals hold 8.21 electrons, and dxy + dx²−y² − (dxz + dyz)/2 − dz² is −0.06, with z along the axis of Vzz. These counts move charge from anions to cations, so they compare only between sites with like neighbours, and to about 0.03 electron. A positive imbalance makes Vzz more positive, but uneven p orbitals, which aren't counted, often outweigh it.", "The gradient at Pt is what is left of large parts that cancel.", "The gradient at Ir is less sure than the known error says.", "At Mn, Pt and Ga, a coarser mesh of k-points may change the gradient by up to a quarter, or by 0.04 × 10²¹ V/m² where it is small."]}, "run_times": {"this_property": ["r²SCAN single point with electric field gradients (8 atoms, 3,468 k-points, spin-polarised): 81 s on 16 vCPUs (Intel Xeon).", "r²SCAN single point with electric field gradients on a coarser k-mesh as a check (8 atoms, 1,620 k-points, spin-polarised): 2.8 min on 4 vCPUs (Intel Xeon).", "r²SCAN single point (8 atoms, 720 k-points, spin-polarised): 64 s on 4 vCPUs (Intel Xeon).", "Together these used 37 vCPU-minutes."]}}